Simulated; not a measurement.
{"material": "GaN/Al₀.₃₇₅Ga₀.₆₂₅N on GaN(0001)", "family": "junctions of wurtzite nitrides and oxides", "design": {"substrate": "GaN", "face": "0001", "first": "GaN", "second": "Al0.375Ga0.625N"}, "junction": "GaN/Al₀.₃₇₅Ga₀.₆₂₅N on GaN(0001)", "substrate": "GaN", "face": "0001", "method": "VASP. Each layer is strained to the substrate's lattice and relaxed in r²SCAN+rVV10. Its band edges are HSE06's, plus the shift that spin–orbit coupling gives the valence edge in r²SCAN. A superlattice of the two, relaxed in r²SCAN, lines them up. An alloy's conduction edge is the centre of its lowest unfolded valley.", "check_against_measurements": {"summary": "Against ten measured wurtzite junctions, all with GaN or ZnO as one side, changes in the barrier for holes were worse than predicting none. That comes from ScAlN on GaN, which missed a second-hand value (Jin et al., 2020, as quoted by Lonergan et al., 2026) by 0.79 eV. Our DFT code gives the same barrier within 0.01, and the cause is unchecked. Scandium was left out of these rules after that was seen. The other nine missed by 0.07 on average, where their measured barriers average only 0.11 and none is over 0.25, so they miss the bar too. Of four barriers for electrons, two came out at about half the measured value, and one at over twice it. Larger barriers are unchecked, and the gaps weren't scored.", "properties": {"barrier for electrons": {"bar": "missed, with only four measured junctions against the six needed, which were 0.18 eV off on barriers that average 0.33", "least_change_taken_as_resolved": "0.35 eV"}, "barrier for holes": {"bar": "missed, with an error in a change of 0.25 eV, or 0.09 without one junction with scandium, where predicting no change has 0.17 and the bar is half of that", "least_change_taken_as_resolved": "0.35 eV"}}, "failed": {"barrier for holes, counting one junction with scandium, which was then left out of the family": "an error in a change of 0.25 eV, against a bar of 0.09 and 0.17 for predicting no change"}}, "limits": "The atoms are at rest and the interfaces abrupt. Each layer is taken as coherent and uniform, whether or not it could be grown so. This method's gaps are mostly too small, by up to about 0.3 eV in cubic III–V compounds, 0.5 in cubic II–VI ones and 0.9 in ZnO, so it can close a narrow gap that is really open. On this polar face the layers' polarisation gives them fields. The barriers are the steps at the interfaces, without those. An alloy's small cell can split its top valence bands without any strain, which lifts its valence edge. The small cell also mixes the valleys, so the conduction edge can lie 0.3 eV above the cell's lowest level, and is then uncertain by about 0.1. The line-up is the mean over two cuts of the alloy's cell, of which the first is shown.", "definition": "A barrier is the step in energy that a carrier meets in passing from the first layer into the second, as the mean of the superlattice's two interfaces. For electrons it is the second layer's conduction edge less the first's, and for holes the first layer's valence edge less the second's.", "barriers_eV": {"HSE06": {"electrons": 0.416, "holes": 0.24}, "HSE06 with spin–orbit coupling": {"electrons": 0.416, "holes": 0.242}}, "alignment_as_calculated": "of type I, with both carriers in the first layer, though its smaller barrier is near enough to zero for the method's error to change the type", "fields_along_0001_in_the_superlattices_layers_MV_per_cm": [-1.4, 1.8], "first_layer": {"material": "GaN", "cell": "four atoms", "unstrained_a_by_Vegards_law_A": 3.182, "mean_strain_in_plane_percent": 0.0, "strain_along_growth_axis_percent": -0.0, "mean_tensile_stress_in_plane_GPa": 0.0, "mean_bond_lengths_A": {"Ga–N": 1.947}, "band_gap_eV": {"HSE06": 3.224, "HSE06 with spin–orbit coupling": 3.223}, "HSE06_valleys_above_conduction_edge_eV": {"Γ": [-0.0], "U": [2.18, 2.18, 2.18], "K": [3.11], "M": [3.15, 3.15, 3.15]}, "r2SCAN_splitting_of_top_two_valence_bands_eV": 0.004, "structure_before_relaxing": {"cell_A": [[3.182, 0.0, 0.0], [-1.591, 2.756, 0.0], [0.0, 0.0, 5.181]], "symbols": ["Ga", "N", "Ga", "N"], "positions_A": [[0.0, 1.837, 1.295], [0.0, 1.837, 3.238], [1.591, 0.919, 3.886], [1.591, 0.919, 0.648]]}, "structure_after_relaxing": {"cell_A": [[3.182, 0.0, 0.0], [-1.591, 2.756, 0.0], [0.0, 0.0, 5.181]], "symbols": ["Ga", "N", "Ga", "N"], "positions_A": [[0.0, 1.837, 1.291], [0.0, 1.837, 3.243], [1.591, 0.919, 3.881], [1.591, 0.919, 0.652]]}}, "second_layer": {"material": "Al0.375Ga0.625N", "cell": "one special quasirandom structure of 32 atoms", "unstrained_a_by_Vegards_law_A": 3.152, "mean_strain_in_plane_percent": 0.95, "strain_along_growth_axis_percent": -0.32, "mean_tensile_stress_in_plane_GPa": 4.6, "mean_bond_lengths_A": {"Al–N": 1.905, "Ga–N": 1.954}, "band_gap_eV": {"HSE06": 3.881, "HSE06 with spin–orbit coupling": 3.881}, "HSE06_valleys_above_conduction_edge_eV": {"Γ": [0.0], "U": [1.75, 1.75, 1.75], "K": [2.44], "M": [2.48, 2.48, 2.48]}, "r2SCAN_splitting_of_top_two_valence_bands_by_strain_and_the_cells_low_symmetry_eV": 0.099, "structure_before_relaxing": {"cell_A": [[6.364, 0.0, 0.0], [-3.182, 5.511, 0.0], [0.0, 0.0, 10.146]], "symbols": ["Al", "N", "Ga", "N", "Ga", "N", "Al", "N", "Ga", "N", "Al", "N", "Ga", "N", "Ga", "N", "Ga", "N", "Ga", "N", "Ga", "N", "Al", "N", "Ga", "N", "Ga", "N", "Al", "N", "Al", "N"], "positions_A": [[0.0, 1.837, 1.268], [0.0, 1.837, 3.171], [1.591, 0.919, 3.805], [1.591, 0.919, 0.634], [0.0, 1.837, 6.341], [0.0, 1.837, 8.244], [1.591, 0.919, 8.878], [1.591, 0.919, 5.707], [-1.591, 4.593, 1.268], [-1.591, 4.593, 3.171], [0.0, 3.674, 3.805], [0.0, 3.674, 0.634], [-1.591, 4.593, 6.341], [-1.591, 4.593, 8.244], [0.0, 3.674, 8.878], [0.0, 3.674, 5.707], [3.182, 1.837, 1.268], [3.182, 1.837, 3.171], [4.773, 0.919, 3.805], [4.773, 0.919, 0.634], [3.182, 1.837, 6.341], [3.182, 1.837, 8.244], [4.773, 0.919, 8.878], [4.773, 0.919, 5.707], [1.591, 4.593, 1.268], [1.591, 4.593, 3.171], [3.182, 3.674, 3.805], [3.182, 3.674, 0.634], [1.591, 4.593, 6.341], [1.591, 4.593, 8.244], [3.182, 3.674, 8.878], [3.182, 3.674, 5.707]]}, "structure_after_relaxing": {"cell_A": [[6.364, 0.0, 0.0], [-3.182, 5.511, 0.0], [0.0, 0.0, 10.171]], "symbols": ["Al", "N", "Ga", "N", "Ga", "N", "Al", "N", "Ga", "N", "Al", "N", "Ga", "N", "Ga", "N", "Ga", "N", "Ga", "N", "Ga", "N", "Al", "N", "Ga", "N", "Ga", "N", "Al", "N", "Al", "N"], "positions_A": [[-0.002, 1.834, 1.246], [-0.004, 1.877, 3.152], [1.586, 0.923, 3.79], [1.552, 0.937, 0.621], [-0.001, 1.841, 6.356], [0.001, 1.798, 8.308], [1.588, 0.919, 8.894], [1.592, 0.921, 5.737], [-1.595, 4.593, 1.25], [-1.559, 4.571, 3.209], [0.002, 3.669, 3.798], [0.002, 3.635, 0.662], [-1.585, 4.591, 6.354], [-1.621, 4.614, 8.312], [0.005, 3.674, 8.888], [0.036, 3.692, 5.708], [3.184, 1.838, 1.224], [3.185, 1.839, 3.176], [4.777, 0.92, 3.801], [4.812, 0.934, 0.611], [3.184, 1.835, 6.376], [3.182, 1.834, 8.344], [4.777, 0.913, 8.883], [4.772, 0.88, 5.758], [1.593, 4.595, 1.251], [1.557, 4.574, 3.203], [3.179, 3.675, 3.812], [3.179, 3.68, 0.59], [1.587, 4.592, 6.354], [1.622, 4.614, 8.257], [3.177, 3.679, 8.87], [3.148, 3.691, 5.768]]}}, "superlattice_before_relaxing": {"cell_A": [[6.364, 0.0, 0.0], [-3.182, 5.511, 0.0], [0.0, 0.0, 30.799]], "symbols": ["Ga", "N", "Ga", "N", "Ga", "N", "Ga", "N", "Ga", "N", "Ga", "N", "Ga", "N", "Ga", "N", "Ga", "N", "Ga", "N", "Ga", "N", "Ga", "N", "Ga", "N", "Ga", "N", "Ga", "N", "Ga", "N", "Ga", "N", "Ga", "N", "Ga", "N", "Ga", "N", "Ga", "N", "Ga", "N", "Ga", "N", "Ga", "N", "Al", "N", "Ga", "N", "Ga", "N", "Al", "N", "Ga", "N", "Al", "N", "Ga", "N", "Ga", "N", "Ga", "N", "Ga", "N", "Ga", "N", "Al", "N", "Ga", "N", "Ga", "N", "Al", "N", "Al", "N", "Al", "N", "Ga", "N", "Ga", "N", "Al", "N", "Ga", "N", "Ga", "N", "Ga", "N", "Ga", "N"], "positions_A": [[0.0, 1.837, 1.291], [-0.0, 1.837, 3.243], [1.591, 0.919, 3.881], [1.591, 0.919, 0.652], [0.0, 1.837, 6.471], [-0.0, 1.837, 8.423], [1.591, 0.919, 9.062], [1.591, 0.919, 5.833], [0.0, 1.837, 11.652], [-0.0, 1.837, 13.604], [1.591, 0.919, 14.243], [1.591, 0.919, 11.014], [-1.591, 4.593, 1.291], [-1.591, 4.593, 3.243], [-0.0, 3.674, 3.881], [0.0, 3.674, 0.652], [-1.591, 4.593, 6.471], [-1.591, 4.593, 8.423], [-0.0, 3.674, 9.062], [0.0, 3.674, 5.833], [-1.591, 4.593, 11.652], [-1.591, 4.593, 13.604], [-0.0, 3.674, 14.243], [0.0, 3.674, 11.014], [3.182, 1.837, 1.291], [3.182, 1.837, 3.243], [4.773, 0.919, 3.881], [4.773, 0.919, 0.652], [3.182, 1.837, 6.471], [3.182, 1.837, 8.423], [4.773, 0.919, 9.062], [4.773, 0.919, 5.833], [3.182, 1.837, 11.652], [3.182, 1.837, 13.604], [4.773, 0.919, 14.243], [4.773, 0.919, 11.014], [1.591, 4.593, 1.291], [1.591, 4.593, 3.243], [3.182, 3.674, 3.881], [3.182, 3.674, 0.652], [1.591, 4.593, 6.471], [1.591, 4.593, 8.423], [3.182, 3.674, 9.062], [3.182, 3.674, 5.833], [1.591, 4.593, 11.652], [1.591, 4.593, 13.604], [3.182, 3.674, 14.243], [3.182, 3.674, 11.014], [-0.002, 1.834, 16.789], [-0.004, 1.877, 18.695], [1.586, 0.923, 19.332], [1.552, 0.937, 16.164], [-0.001, 1.841, 21.899], [0.001, 1.798, 23.85], [1.588, 0.919, 24.437], [1.592, 0.921, 21.279], [-1.595, 4.593, 16.792], [-1.559, 4.571, 18.751], [0.002, 3.669, 19.34], [0.002, 3.635, 16.205], [-1.585, 4.591, 21.897], [-1.621, 4.614, 23.855], [0.005, 3.674, 24.431], [0.036, 3.692, 21.25], [3.184, 1.838, 16.767], [3.185, 1.839, 18.718], [4.777, 0.92, 19.344], [4.812, 0.934, 16.154], [3.184, 1.835, 21.919], [3.182, 1.834, 23.886], [4.777, 0.913, 24.426], [4.772, 0.88, 21.301], [1.593, 4.595, 16.794], [1.557, 4.574, 18.745], [3.179, 3.675, 19.355], [3.179, 3.68, 16.132], [1.587, 4.592, 21.896], [1.622, 4.614, 23.8], [3.177, 3.679, 24.413], [3.148, 3.691, 21.311], [-0.002, 1.834, 26.96], [-0.004, 1.877, 28.866], [1.586, 0.923, 29.503], [1.552, 0.937, 26.335], [-1.595, 4.593, 26.963], [-1.559, 4.571, 28.922], [0.002, 3.669, 29.511], [0.002, 3.635, 26.376], [3.184, 1.838, 26.938], [3.185, 1.839, 28.889], [4.777, 0.92, 29.515], [4.812, 0.934, 26.325], [1.593, 4.595, 26.965], [1.557, 4.574, 28.916], [3.179, 3.675, 29.526], [3.179, 3.68, 26.303]]}, "superlattice_after_relaxing": {"cell_A": [[6.364, 0.0, 0.0], [-3.182, 5.511, 0.0], [0.0, 0.0, 30.799]], "symbols": ["Ga", "N", "Ga", "N", "Ga", "N", "Ga", "N", "Ga", "N", "Ga", "N", "Ga", "N", "Ga", "N", "Ga", "N", "Ga", "N", "Ga", "N", "Ga", "N", "Ga", "N", "Ga", "N", "Ga", "N", "Ga", "N", "Ga", "N", "Ga", "N", "Ga", "N", "Ga", "N", "Ga", "N", "Ga", "N", "Ga", "N", "Ga", "N", "Al", "N", "Ga", "N", "Ga", "N", "Al", "N", "Ga", "N", "Al", "N", "Ga", "N", "Ga", "N", "Ga", "N", "Ga", "N", "Ga", "N", "Al", "N", "Ga", "N", "Ga", "N", "Al", "N", "Al", "N", "Al", "N", "Ga", "N", "Ga", "N", "Al", "N", "Ga", "N", "Ga", "N", "Ga", "N", "Ga", "N"], "positions_A": [[-0.001, 1.845, 1.286], [-0.001, 1.84, 3.24], [1.59, 0.917, 3.873], [1.588, 0.92, 0.66], [-0.001, 1.836, 6.464], [-0.001, 1.836, 8.418], [1.591, 0.918, 9.051], [1.59, 0.917, 5.828], [-0.0, 1.836, 11.637], [0.0, 1.836, 13.587], [1.586, 0.919, 14.235], [1.592, 0.918, 11.005], [-1.584, 4.589, 1.28], [-1.588, 4.591, 3.236], [-0.001, 3.674, 3.88], [-0.001, 3.67, 0.603], [-1.593, 4.592, 6.464], [-1.592, 4.592, 8.418], [-0.0, 3.674, 9.051], [-0.001, 3.674, 5.833], [-1.59, 4.593, 11.643], [-1.589, 4.594, 13.598], [-0.0, 3.669, 14.228], [-0.0, 3.674, 11.006], [3.181, 1.836, 1.292], [3.181, 1.836, 3.243], [4.773, 0.917, 3.873], [4.774, 0.92, 0.662], [3.181, 1.837, 6.461], [3.182, 1.837, 8.416], [4.772, 0.918, 9.051], [4.773, 0.917, 5.828], [3.182, 1.835, 11.646], [3.182, 1.833, 13.602], [4.778, 0.919, 14.233], [4.772, 0.918, 11.006], [1.582, 4.589, 1.28], [1.587, 4.591, 3.236], [3.181, 3.675, 3.869], [3.181, 3.674, 0.667], [1.591, 4.592, 6.464], [1.591, 4.592, 8.418], [3.182, 3.673, 9.054], [3.181, 3.674, 5.825], [1.59, 4.593, 11.643], [1.589, 4.593, 13.598], [3.182, 3.675, 14.224], [3.182, 3.673, 11.011], [-0.001, 1.841, 16.803], [-0.002, 1.882, 18.705], [1.585, 0.923, 19.347], [1.553, 0.937, 16.196], [-0.0, 1.842, 21.912], [0.001, 1.799, 23.857], [1.588, 0.921, 24.443], [1.592, 0.922, 21.289], [-1.585, 4.589, 16.804], [-1.555, 4.571, 18.761], [0.003, 3.67, 19.358], [-0.0, 3.631, 16.183], [-1.585, 4.592, 21.91], [-1.621, 4.615, 23.862], [0.007, 3.676, 24.437], [0.038, 3.693, 21.262], [3.184, 1.836, 16.794], [3.185, 1.839, 18.738], [4.779, 0.919, 19.356], [4.812, 0.937, 16.192], [3.185, 1.836, 21.927], [3.183, 1.835, 23.889], [4.777, 0.914, 24.433], [4.774, 0.88, 21.309], [1.586, 4.591, 16.8], [1.555, 4.573, 18.752], [3.179, 3.677, 19.366], [3.183, 3.676, 16.172], [1.588, 4.593, 21.907], [1.623, 4.616, 23.804], [3.177, 3.68, 24.42], [3.148, 3.693, 21.318], [-0.001, 1.834, 26.959], [-0.001, 1.877, 28.858], [1.584, 0.923, 29.509], [1.552, 0.939, 26.332], [-1.595, 4.596, 26.961], [-1.559, 4.575, 28.913], [-0.001, 3.668, 29.502], [0.002, 3.636, 26.377], [3.183, 1.839, 26.942], [3.182, 1.838, 28.887], [4.779, 0.924, 29.512], [4.811, 0.936, 26.326], [1.594, 4.597, 26.968], [1.557, 4.575, 28.918], [3.182, 3.676, 29.52], [3.178, 3.681, 26.305]]}, "run_times": ["r²SCAN+rVV10 relaxation of a strained layer in VASP, 2 runs (4 to 32 atoms): 84 to 1,183 s each on 16 vCPUs (AMD EPYC, Intel Xeon).", "r²SCAN and HSE06 levels of a strained layer in VASP, 2 runs (4 to 32 atoms): 319 to 1,514 s each on 16 vCPUs (AMD EPYC, Intel Xeon).", "r²SCAN levels of a strained layer, without and with spin–orbit coupling, in VASP, 2 runs (4 to 32 atoms): 88 to 858 s each on 16 vCPUs (AMD EPYC).", "r²SCAN relaxation of the superlattice in VASP, 2 runs (96 atoms): 1,390 to 1,857 s each on 60 vCPUs (AMD EPYC, Intel Xeon)."]}